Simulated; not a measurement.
{"formula": "Gd6CoCl10", "space_group": "P-1", "property": "a calculation that gave no result", "of": {"calculation": "a fit to the energies of spin orders", "settings": {"transition": "Néel"}}, "method": {"name": "a fit to the energies of spin orders, for the crystal as relaxed in r²SCAN+rVV10", "program": "The DFT code for the ground state"}, "notes": ["Those differ slightly, which adds to the error of any difference between the runs, and can by itself fail a check.", "The remaining notes are on the crystal's structure and ground state.", "Without a U, the gap in r²SCAN+rVV10 of a compound with moments on an open d shell can be several times too narrow.", "r²SCAN+rVV10 can choose the wrong magnetic order, or give one to a crystal that really has none."], "structure": {"cell": {"a": 7.076, "b": 8.819, "c": 8.661, "alpha": 110.09, "beta": 107.58, "gamma": 97.09}, "sites": [["Gd", "2i", 0.021, 0.9005, 0.6974], ["Gd", "2i", 0.1368, 0.7488, 0.0515], ["Gd", "2i", 0.3799, 0.1977, 0.1541], ["Co", "1a", 0, 0, 0], ["Cl", "2i", 0.0935, 0.8308, 0.3735], ["Cl", "2i", 0.1926, 0.6392, 0.7313], ["Cl", "2i", 0.2557, 0.4576, 0.0806], ["Cl", "2i", 0.3733, 0.2831, 0.4789], ["Cl", "2i", 0.4439, 0.0783, 0.8234]], "relaxed_in": "r²SCAN+rVV10", "starting_structure": "a calculated one from the Materials Project"}, "ground_state": {"method": "r²SCAN+rVV10", "program": "dft", "energy_above_hull_meV_per_atom": 0, "magnetic_order": "antiferromagnetic"}, "notes_on_the_results": {"notes": ["The calculation in r²SCAN+rVV10 gave no ordering temperature. The couplings were to be fitted to the energies of collinear orders. 15 runs were made, in cells of up to 34 atoms, of which 13 are left out, for moments that changed their sizes or directions. The k-meshes have 18 to 36 points. That leaves too few to fix the couplings, so there are no values. Spins that turn over or change size with their order don't follow a Heisenberg model."]}, "run_times": {"this_calculation": ["r²SCAN+rVV10 single point, 9 runs (spin-polarised): from 19 s to 51 s (both of those: 17 atoms, 36 k-points) on 16 vCPUs (AMD EPYC), summing to 4.9 min.", "r²SCAN+rVV10 single point, 6 runs (spin-polarised): from 69 s (17 atoms, 36 k-points) to 2.9 min (34 atoms, 18 k-points) on 16 vCPUs (AMD EPYC), summing to 11 min.", "Together these used 4.4 vCPU-hours."]}}